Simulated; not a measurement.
{"formula": "Na3Sr2PaO6", "space_group": "C2/m", "property": "band gap", "method": {"name": "HSE06, without phonons or spin–orbit coupling, but for the values that name the coupling", "program": "dft", "known_error": "In our three tests on gaps that end in an empty f level, HSE06 without spin–orbit coupling lay 0 to 1.1 eV above the measured optical gap."}, "notes": ["HSE06's band edges were sought on its k-mesh, at points where the ground state's bands lie at or near their edges, and where its own levels pointed to a narrower gap. So a place that symmetry doesn't fix is usually taken from those bands, and is only rough.", "The change that spin–orbit coupling makes to the gap is from HSE06 made self-consistent with it.", "Coordinates of k are in the reciprocal axes of the conventional cell.", "The remaining notes are on the crystal's structure and ground state.", "Few compounds of Pa have been made, so a missing competing phase is likelier than usual."], "structure": {"cell": {"a": 6.207, "b": 10.796, "c": 5.908, "beta": 110.53}, "sites": [["Na", "2a", 0, 0, 0], ["Na", "4g", 0, 0.3424, 0], ["Sr", "4h", 0, 0.1673, 0.5], ["Pa", "2d", 0, 0.5, 0.5], ["O", "4i", 0.2748, 0, 0.7146], ["O", "8j", 0.2206, 0.3525, 0.7221]], "relaxed_in": "r²SCAN", "starting_structure": "a calculated one from the Alexandria database"}, "values": {"band_gap_eV": 5.35, "gap_type": "indirect", "valence_top_at": "near k = (0.74, 0, −0.29)", "conduction_bottom_at": "Γ", "least_direct_gap_eV": 5.39, "least_direct_gap_at": "Γ", "band_gap_with_spin_orbit_eV": 5.07, "least_direct_gap_with_spin_orbit_eV": 5.14}, "ground_state": {"method": "r²SCAN", "program": "dft", "energy_above_hull_meV_per_atom": 0, "band_gap_eV": 3.87, "band_gap_with_spin_orbit_eV": 3.6, "magnetic_order": "none"}, "run_times": {"this_property": ["HSE06 single point with band energies, 2 runs (12 atoms): 30 s (3×3×3 k-mesh, bands at 3 k-points) and 46 s (30 k-points, bands at 7 k-points) on 16 vCPUs (Intel Xeon).", "HSE06+SOC single point with band energies (12 atoms, 3×3×3 k-mesh, bands at 3 k-points): 3.2 min on 16 vCPUs (Intel Xeon).", "Together these used 71 vCPU-minutes."]}}